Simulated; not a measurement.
{"formula": "RbNaLi6Si2O8", "space_group": "C2/m", "property": "spin–orbit splittings at the band edges", "method": {"name": "r²SCAN with spin–orbit coupling", "program": "dft", "known_error": "In our tests on 11 semiconductors with no atom heavier than tellurium, r²SCAN's split-off energies were typically 5% under the measured ones (in Carrier and Wei, arXiv:cond-mat/0403409), while its gaps are usually too narrow, and its spin splittings have had only one test against measurement (Sakano et al., arXiv:1205.3005)."}, "notes": ["The bands, and so the gap, were made self-consistent with spin–orbit coupling, with no atom moved.", "The crystal has an inversion, which with time reversal keeps every level twofold, so no band's spins are split.", "Coordinates of k are in the reciprocal axes of the conventional cell.", "The remaining notes are on the crystal's structure and ground state.", "The gap in r²SCAN is typically 20 to 30% too narrow, by our tests."], "structure": {"cell": {"a": 15.65, "b": 6.291, "c": 7.775, "beta": 90.53}, "sites": [["Rb", "4i", 0.2447, 0, 0.4693], ["Na", "4g", 0, 0.252, 0], ["Li", "4i", 0.0671, 0, 0.2839], ["Li", "4i", 0.3587, 0, 0.1345], ["Li", "8j", 0.0715, 0.2534, 0.6276], ["Li", "8j", 0.1866, 0.2574, 0.1385], ["Si", "4i", 0.1461, 0, 0.8599], ["Si", "4i", 0.4293, 0, 0.7081], ["O", "4i", 0.0522, 0, 0.7633], ["O", "4i", 0.1313, 0, 0.0683], ["O", "4i", 0.3839, 0, 0.8979], ["O", "4i", 0.4674, 0, 0.2576], ["O", "8j", 0.1004, 0.281, 0.3902], ["O", "8j", 0.1948, 0.219, 0.8018]], "relaxed_in": "r²SCAN", "starting_structure": "a calculated one from the Materials Project"}, "values": {"r²SCAN_gap_without_the_coupling_eV": 5.62, "r²SCAN_gap_with_the_coupling_eV": 5.62, "valence_top_at": "near k = (0.01, 0.36, −0.02)", "conduction_bottom_at": "Γ", "valence_spin_splitting_meV": 0, "valence_spin_splitting_coefficient_α_eV_Å": 0, "conduction_spin_splitting_meV": 0, "conduction_spin_splitting_coefficient_α_eV_Å": 0}, "ground_state": {"method": "r²SCAN", "program": "dft", "energy_above_hull_meV_per_atom": 0, "magnetic_order": "none"}, "notes_on_the_results": {"notes": ["Without the coupling, neither edge is a threefold level that lies clear of the other bands, so no split-off energy is given."]}, "run_times": {"this_property": ["r²SCAN+SOC single point with band energies (36 atoms, 30 k-points, with a search for the band edges over many further k-points): 22 s on 16 vCPUs (AMD EPYC)."]}}